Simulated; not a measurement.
{"material": "amorphous Ho₀.₈Ta₀.₂O₁.₇ on GaN", "family": "amorphous insulators on GaN and silicon carbide", "design": {"channel": "GaN", "host": "Ho", "guest": "Ta", "share": 0.2, "nitrogen": 0}, "what": "one cell of amorphous Ho₀.₈Ta₀.₂O₁.₇", "formula": "Ho29Ta7O61", "method": "Quenched from the melt with the learned potential PET-MAD, which also gave the vibrations, and relaxed with its cell in r²SCAN (our DFT code). The gap with vibrations is from one snapshot, so its difference from the gap at rest is noisy. A gap is at Γ. It passes over one filled level for every 20 anions, and up to as many empty ones that are spread over fewer than ten atoms. The optical permittivity is from r²SCAN in VASP.", "check_against_measurements": {"summary": "Barriers for holes were compared with 18 photoemission values from three groups, mostly of simple oxides on GaN. A change of insulator within one group's values was 0.63 eV off, against 1.03 eV for predicting no change, but among the metal oxides alone it was hardly better than predicting no change. Barriers for electrons failed the same check (1.6 eV off, no better than no change), and oxynitrides, the interface's own dipole and the other properties are unchecked.", "properties": {"barrier for holes": {"bar": "missed, with an error in a change of 0.63 eV, where 0.5 was allowed and predicting no change gives 1.03", "least_change_taken_as_resolved": "0.65 eV"}}, "failed": {"barrier for electrons": "an error in a change of 1.63 eV, against a bar of 0.50 and 1.60 for predicting no change"}}, "caveats": ["The learned potential treated Ho as Y. DFT has Ho with its 4f shell in the core, so the edges leave out any 4f levels.", "The hybrid's gaps of these glasses can miss those of real films by about 2 eV either way. Silica's is 9.9 eV against a measured 8.9 (Afanas'ev and Stesmans, 2000), and MgO's barriers on GaN are 2.3 eV for holes and 0.1 for electrons, against a measured 1.2 and 2.8 (Supardan and colleagues, 2019)."], "caution": "Some of these results are doubtful; see the notes after them.", "quench_ps": 13.8, "partly_crystallised": false, "density_g_cm3": 8.298, "optical_permittivity_zz": 3.776, "gap_ev": {"r2scan": 4.221, "hse06": 5.256, "dielectric_dependent_pbe0": 6.14, "dielectric_dependent_pbe0_with_vibrations": 6.048}, "cations": {"Ho": {"anions_around": 6.345, "median_bond_angstrom": 2.288}, "Ta": {"anions_around": 5.571, "median_bond_angstrom": 1.942}}, "largest_force_left_ev_angstrom": 0.033, "structure_from_learned_potential": {"lattice_angstrom": [[11.288, 0.0, 0.0], [0.0, 11.288, 0.0], [0.0, 0.0, 11.288]], "sites_fractional": [["O", 0.4248, 0.7575, 0.0339], ["O", 0.7725, 0.6387, 0.3629], ["O", 0.3082, 0.2695, 0.7199], ["O", 0.0822, 0.8442, 0.0774], ["Ho", 0.38, 0.5324, 0.5403], ["Ta", 0.8767, 0.214, 0.0125], ["O", 0.3943, 0.5504, 0.727], ["Ho", 0.5909, 0.8213, 0.1122], ["Ho", 0.308, 0.4283, 0.8476], ["O", 0.9326, 0.1859, 0.3673], ["O", 0.7726, 0.2205, 0.1468], ["Ho", 0.8757, 0.8688, 0.0422], ["O", 0.754, 0.7198, 0.085], ["O", 0.5645, 0.9229, 0.4553], ["O", 0.9674, 0.9162, 0.6433], ["Ho", 0.353, 0.3373, 0.1907], ["Ta", 0.6287, 0.5524, 0.3312], ["O", 0.6923, 0.9122, 0.9617], ["Ho", 0.0958, 0.7322, 0.9101], ["Ta", 0.0882, 0.8445, 0.249], ["O", 0.4674, 0.0916, 0.6251], ["O", 0.1862, 0.477, 0.5511], ["Ho", 0.3057, 0.9977, 0.7223], ["O", 0.657, 0.1421, 0.363], ["Ho", 0.6684, 0.0675, 0.5487], ["Ho", 0.8917, 0.627, 0.2171], ["Ta", 0.9006, 0.7758, 0.7052], ["O", 0.7999, 0.7294, 0.5806], ["Ho", 0.2114, 0.2699, 0.5351], ["O", 0.5119, 0.2814, 0.0749], ["O", 0.6586, 0.4949, 0.8326], ["O", 0.3697, 0.9894, 0.3558], ["O", 0.2641, 0.3439, 0.0197], ["Ho", 0.6785, 0.5918, 0.666], ["Ho", 0.0314, 0.4587, 0.6835], ["Ho", 0.3897, 0.828, 0.4556], ["Ta", 0.5113, 0.0428, 0.2958], ["O", 0.5501, 0.7122, 0.2772], ["Ho", 0.6279, 0.3067, 0.2299], ["O", 0.8294, 0.4423, 0.6543], ["O", 0.6948, 0.407, 0.3913], ["Ho", 0.8173, 0.0602, 0.2691], ["Ho", 0.7673, 0.5569, 0.9756], ["Ho", 0.997, 0.0551, 0.5111], ["Ho", 0.296, 0.9365, 0.0491], ["O", 0.0225, 0.3073, 0.5614], ["O", 0.1761, 0.0837, 0.5942], ["O", 0.6629, 0.9401, 0.2451], ["O", 0.1147, 0.3942, 0.8415], ["O", 0.8197, 0.9738, 0.4484], ["O", 0.8433, 0.1485, 0.6217], ["O", 0.7071, 0.5057, 0.1741], ["O", 0.0183, 0.662, 0.7278], ["O", 0.6392, 0.2662, 0.6087], ["O", 0.4104, 0.341, 0.5248], ["Ho", 0.1453, 0.5168, 0.3541], ["Ho", 0.0943, 0.4628, 0.0534], ["O", 0.5678, 0.5944, 0.4957], ["O", 0.9088, 0.0544, 0.091], ["Ho", 0.8809, 0.0463, 0.7802], ["O", 0.7745, 0.7154, 0.8135], ["O", 0.2353, 0.6019, 0.9185], ["O", 0.2376, 0.8625, 0.8682], ["O", 0.492, 0.9361, 0.8298], ["O", 0.4842, 0.4736, 0.2644], ["O", 0.3322, 0.0899, 0.9074], ["O", 0.0635, 0.6974, 0.3227], ["O", 0.5257, 0.2762, 0.8154], ["O", 0.0039, 0.4749, 0.234], ["O", 0.9421, 0.8651, 0.8589], ["O", 0.9883, 0.1564, 0.8838], ["O", 0.9659, 0.6136, 0.0165], ["O", 0.196, 0.0915, 0.1098], ["O", 0.0785, 0.9887, 0.3352], ["O", 0.7224, 0.9418, 0.7007], ["O", 0.2053, 0.3034, 0.3334], ["Ho", 0.3748, 0.7241, 0.8213], ["Ho", 0.8342, 0.3099, 0.5014], ["O", 0.3168, 0.6484, 0.397], ["O", 0.242, 0.5125, 0.1855], ["O", 0.5585, 0.7241, 0.7533], ["Ho", 0.169, 0.1943, 0.9447], ["O", 0.4593, 0.199, 0.2836], ["Ho", 0.7238, 0.3239, 0.7883], ["Ho", 0.5184, 0.136, 0.9595], ["Ta", 0.4718, 0.2523, 0.6554], ["Ho", 0.0891, 0.1778, 0.2422], ["O", 0.7507, 0.1549, 0.8968], ["O", 0.8426, 0.3714, 0.9491], ["O", 0.0273, 0.2747, 0.0805], ["O", 0.9065, 0.8404, 0.2363], ["Ho", 0.3683, 0.6533, 0.2032], ["O", 0.4786, 0.0045, 0.1254], ["O", 0.2571, 0.8215, 0.2264], ["Ta", 0.6353, 0.8593, 0.8124], ["Ho", 0.7231, 0.8187, 0.4041], ["O", 0.3421, 0.826, 0.638]]}, "structure_after_r2scan": {"lattice_angstrom": [[11.264, 0.287, 0.139], [0.287, 11.358, 0.111], [0.139, 0.111, 10.999]], "sites_fractional": [["O", 0.433, 0.758, 0.0211], ["O", 0.7694, 0.6349, 0.3619], ["O", 0.3044, 0.2716, 0.7189], ["O", 0.0564, 0.8359, 0.0751], ["Ho", 0.3755, 0.5279, 0.5381], ["Ta", 0.8759, 0.2233, 0.0126], ["O", 0.3961, 0.5461, 0.7261], ["Ho", 0.5848, 0.8204, 0.1152], ["Ho", 0.3121, 0.4232, 0.8481], ["O", 0.9344, 0.1882, 0.3706], ["O", 0.7814, 0.2374, 0.1591], ["Ho", 0.8592, 0.8779, 0.049], ["O", 0.7532, 0.7236, 0.0874], ["O", 0.5839, 0.9202, 0.4588], ["O", 0.9791, 0.9136, 0.6454], ["Ho", 0.3557, 0.3354, 0.1957], ["Ta", 0.63, 0.5528, 0.3246], ["O", 0.6777, 0.9199, 0.964], ["Ho", 0.0927, 0.7328, 0.9102], ["Ta", 0.0813, 0.8412, 0.2455], ["O", 0.4653, 0.0975, 0.6072], ["O", 0.1845, 0.4776, 0.5566], ["Ho", 0.3139, 0.9935, 0.7149], ["O", 0.6571, 0.1385, 0.3654], ["Ho", 0.6765, 0.0657, 0.5519], ["Ho", 0.8947, 0.6282, 0.2128], ["Ta", 0.8991, 0.7812, 0.704], ["O", 0.806, 0.7313, 0.5758], ["Ho", 0.2088, 0.2715, 0.5379], ["O", 0.5174, 0.2684, 0.0852], ["O", 0.6468, 0.5088, 0.8371], ["O", 0.3847, 0.9487, 0.3518], ["O", 0.2677, 0.334, 0.024], ["Ho", 0.6785, 0.6007, 0.6631], ["Ho", 0.0255, 0.4615, 0.6903], ["Ho", 0.4311, 0.7954, 0.4639], ["Ta", 0.5136, 0.0304, 0.3007], ["O", 0.5378, 0.7097, 0.2751], ["Ho", 0.6207, 0.2983, 0.2467], ["O", 0.821, 0.4452, 0.6597], ["O", 0.6904, 0.408, 0.3978], ["Ho", 0.823, 0.0672, 0.2725], ["Ho", 0.7686, 0.5647, 0.9708], ["Ho", 0.0039, 0.0525, 0.5118], ["Ho", 0.2985, 0.9383, 0.043], ["O", 0.0215, 0.3185, 0.5633], ["O", 0.178, 0.0877, 0.5944], ["O", 0.67, 0.9438, 0.2367], ["O", 0.1179, 0.3964, 0.8464], ["O", 0.8293, 0.9768, 0.4519], ["O", 0.8501, 0.146, 0.6209], ["O", 0.7079, 0.513, 0.1704], ["O", 0.0177, 0.6626, 0.7302], ["O", 0.6408, 0.2628, 0.6151], ["O", 0.4102, 0.3416, 0.516], ["Ho", 0.1441, 0.517, 0.3572], ["Ho", 0.1009, 0.4618, 0.0545], ["O", 0.5554, 0.6109, 0.4992], ["O", 0.8995, 0.0578, 0.0849], ["Ho", 0.8848, 0.0493, 0.7873], ["O", 0.7724, 0.7147, 0.8141], ["O", 0.2364, 0.5974, 0.9267], ["O", 0.2382, 0.8591, 0.8686], ["O", 0.5058, 0.9673, 0.8031], ["O", 0.4856, 0.4695, 0.2657], ["O", 0.3327, 0.0846, 0.904], ["O", 0.0584, 0.6941, 0.3219], ["O", 0.5118, 0.2813, 0.819], ["O", 0.0066, 0.4744, 0.2381], ["O", 0.9316, 0.8642, 0.8635], ["O", 0.991, 0.1622, 0.8793], ["O", 0.9664, 0.6061, 0.0121], ["O", 0.1851, 0.0848, 0.1036], ["O", 0.07, 0.9877, 0.3268], ["O", 0.7412, 0.9359, 0.7022], ["O", 0.2043, 0.3013, 0.3335], ["Ho", 0.375, 0.7147, 0.8228], ["Ho", 0.837, 0.3114, 0.5093], ["O", 0.3143, 0.6485, 0.394], ["O", 0.2448, 0.5097, 0.1874], ["O", 0.5568, 0.7364, 0.7507], ["Ho", 0.1697, 0.1971, 0.9375], ["O", 0.4488, 0.1846, 0.2977], ["Ho", 0.706, 0.3344, 0.7961], ["Ho", 0.5188, 0.1298, 0.9594], ["Ta", 0.4699, 0.2521, 0.6502], ["Ho", 0.0902, 0.1833, 0.2423], ["O", 0.7495, 0.1627, 0.8988], ["O", 0.8353, 0.377, 0.9416], ["O", 0.0255, 0.2784, 0.0787], ["O", 0.8954, 0.8416, 0.2465], ["Ho", 0.3634, 0.6507, 0.1985], ["O", 0.4749, 0.0011, 0.1238], ["O", 0.2455, 0.8146, 0.203], ["Ta", 0.6354, 0.8641, 0.8103], ["Ho", 0.7481, 0.823, 0.3978], ["O", 0.3518, 0.8207, 0.6404]]}, "notes_on_the_results": {"known_limit": "Against 12 measured cases on GaN and SiC, ten of this method's conduction edges were within about 0.8 eV, as often high as low. MgO's was about 3 eV too low, and that of an oxide of Al and Ti 1.5 eV too high. So a change in the barrier for electrons between insulators was no better than predicting none. Where our DFT code holds a lanthanide's 4f shell in the core, it uses pslibrary's PAW files with an added f projector. That projector was set by agreement with VASP, so a repeat in VASP isn't wholly independent. "}, "run_times": ["r²SCAN and HSE06 on the channel's crystal in our DFT code (4 atoms): 11 s on 16 vCPUs (Intel Xeon).", "melt, quench and vibrations of the glass with PET-MAD, 6 runs (97 atoms): 1,754 to 2,064 s each on 4 vCPUs (AMD EPYC).", "r²SCAN relaxation of the glass in our DFT code, 6 runs (97 atoms): 87 to 272 s each on 16 vCPUs (AMD EPYC).", "levels of the glass in our DFT code, once with HSE06 and twice with dielectric-dependent PBE0, 6 runs (97 atoms): 202 to 281 s each on 16 vCPUs (AMD EPYC).", "melt and quench of the insulator on the channel with PET-MAD, 10 runs (285 atoms): 1,147 to 1,678 s each on 16 vCPUs (AMD EPYC).", "r²SCAN relaxation of the stack in our DFT code, 10 runs (375 atoms): 529 to 1,719 s each on 16 vCPUs (AMD EPYC, Intel Xeon)."]}